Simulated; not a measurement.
{"material": "Ni₃Al on ZnO(0001)", "family": "contacts to zinc oxide and gallium oxide", "design": {"semiconductor": "ZnO", "face": "(0001)", "contact": "Ni3Al"}, "name": "Ni₃Al on ZnO(0001)", "semiconductor": "ZnO", "semiconductor_face": "(0001)", "contact": "Ni3Al", "contact_structure": "Cu₃Au type", "contact_space_group": "Pm-3m", "spin": "collinear, started from parallel moments", "terminating_element": null, "segregated_element": null, "method": "Periodic cells of alternating semiconductor and contact, each with two interfaces and its own orientation of the contact, which takes the strain. The learned potential PET-MAD chose each cell's endings and arrangement. Our DFT code then relaxed all but the semiconductor's middle in r²SCAN (PAW, 480 eV). A barrier joins r²SCAN's Fermi level to the bulk's HSE06 band edges through the electrostatic potential in that middle, with spin–orbit coupling in the valence edge. It is the named face's, and the interface energy is the mean of that face's and the opposite one's. The interface energy is against the bulk semiconductor and the strained contact, whose strain energy is r²SCAN's, at the chemical potentials given, which are in the middle of any range that is left free, and against the pure element for any added atoms. What any stress in that crystal adds to their difference is taken out. The comparison with measurements doesn't test that strain energy. The interface energy with no reservoir has each cell at the potentials that favour it least, of those that the two crystals allow. A relaxation has settled once its forces are under 0.12 eV/Å and the next step promises under 0.03 eV, or once they are under 0.35 eV/Å and two steps have gained under 0.03 eV.", "check_against_measurements": {"summary": "This method failed its comparison with measurements on such contacts. Against published electron barriers of 28 contacts on ZnO and β-Ga₂O₃, it was 0.57 eV off (root mean square), and 0.28 eV too low on average. The difference between two contacts was 0.75 eV off, which is worse than the 0.25 eV of predicting none, as it makes barriers vary with the metal far more than measured ones do. Compounds and interface energies are unchecked. That comparison came before the search was made to favour stoichiometric faces, and a rerun of most of its cases was still worse than predicting none. The calculated gaps of ZnO and β-Ga₂O₃ are only 2.50 and 4.19 eV, against a measured 3.35 (as quoted in Allen's thesis, University of Canterbury, 2008) and 4.88 (as quoted by Mock et al., Physical Review B 96, 245205, 2017), so hole barriers are probably too low. So these values are this method's, and aren't known to be a real contact's.", "properties": {}}, "notes": ["with one cell, the barrier is that of the arrangement found, and another search could give a different one", "on this polar face the barrier is rough, as the potential's slope in the semiconductor's middle is followed in a straight line to the face", "every interface is clean and at 0 K; the search lets the outer 3 to 4 Å of each crystal mix, which for a reactive metal can take up most or all of the contact, as that may be only 11 Å thick", "the search is short and can miss the lowest arrangement, and the barriers have no image lowering or band bending", "the k-mesh is shifted to leave out the zone's centre, so states at a band's very edge aren't sampled; a negative barrier means that the Fermi level lies in the band, and its size is rough", "VASP supplied the band edges' small steps from the k-mesh to the true extrema, and the spin–orbit shift", "in choosing the cells, any more or less O than a stoichiometric face has was priced at whichever end of the semiconductor's range of chemical potentials favours it least", "the search could add or remove outer atoms, so the element that meets the contact needn't be the one that usually ends this face"], "caution": "Some of these results are doubtful; see the notes after them.", "electron_barrier_eV": -0.82, "hole_barrier_eV": 3.32, "hse06_band_gap_eV": 2.5, "interface_energy_J_per_m2": 1.25, "interface_energy_with_no_reservoir_J_per_m2": 1.75, "values_are": "means over the cells", "cells_without_a_result": 0, "barrier_standard_error_eV": 0.27, "barrier_standard_error_is": "from the 0.27 eV by which such a contact's cells usually scatter", "chemical_potentials_against_the_elements_eV": {"Zn": -1.64, "O": -1.64, "Ni": -0.28, "Al": -0.85}, "cells": [{"contact_face": "(111)", "contact_strains_percent": [-0.8, -0.8], "area_angstrom2": 63.6, "formula": "Al24Ni58O63Zn63", "electron_barrier_eV": -0.82, "hole_barrier_eV": 3.32, "interface_energy_J_per_m2": 1.25, "rough_electron_barrier_at_the_opposite_face_eV": null, "k_mesh": [4, 4, 1], "largest_force_eV_per_angstrom": 0.052, "relaxation_settled": true, "thickest_mixed_layer_angstrom": 0.6, "contact_atoms": 82, "contact_atoms_over_3.6_angstrom_from_the_semiconductors": 55, "structure_from_the_learned_potential": {"lattice_angstrom": [[-1.619, 8.415, 0.0], [-6.478, -5.61, 0.0], [3.063, -1.046, 38.075]], "species": ["Ni", "Al", "Ni", "Ni", "Ni", "Ni", "Al", "Ni", "Ni", "Al", "Ni", "Ni", "Ni", "Al", "O", "Al", "Al", "Ni", "Ni", "Al", "Ni", "O", "O", "O", "O", "O", "O", "Zn", "Zn", "Zn", "Zn", "Zn", "Zn", "Zn", "O", "O", "O", "O", "O", "O", "O", "Zn", "Zn", "Zn", "Zn", "Zn", "Zn", "Zn", "O", "O", "O", "O", "O", "O", "O", "Zn", "Zn", "Zn", "Zn", "Zn", "Zn", "Zn", "O", "O", "O", "O", "O", "O", "O", "Zn", "Zn", "Zn", "Zn", "Zn", "Zn", "Zn", "O", "O", "O", "O", "O", "O", "O", "Zn", "Zn", "Zn", "Zn", "Zn", "Zn", "Zn", "O", "O", "O", "O", "O", "O", "O", "Zn", "Zn", "Zn", "Zn", "Zn", "Zn", "Zn", "O", "O", "O", "O", "O", "O", "O", "Zn", "Zn", "Zn", "Zn", "Zn", "Zn", "Zn", "Zn", "Zn", "Zn", "O", "O", "O", "O", "Zn", "O", "O", "O", "Zn", "Zn", "Zn", "Zn", "Zn", "O", "O", "O", "O", "Zn", "O", "O", "O", "Al", "Al", "Zn", "Zn", "Zn", "Zn", "Al", "Ni", "Ni", "Al", "Ni", "Al", "Ni", "Ni", "Ni", "Ni", "Ni", "Ni", "Ni", "Ni", "Ni", "Ni", "Ni", "Al", "Ni", "Ni", "Ni", "Ni", "Al", "Al", "Ni", "Ni", "Ni", "Ni", "Ni", "Ni", "Ni", "Ni", "Ni", "Al", "Al", "Al", "Ni", "Ni", "Ni", "Ni", "Ni", "Ni", "Ni", "Ni", "Ni", "Al", "Al", "Al", "Ni", "Ni", "Ni", "Ni", "Ni", "Ni", "Ni", "Ni", "Ni", "Al", "Al", "Al"], "cartesian_positions_angstrom": [[-4.685, -2.188, -14.559], [-3.9, 0.19, -14.484], [-6.357, -0.379, -14.52], [-0.537, 2.938, -14.499], [-3.059, 2.471, -14.439], [-4.805, 4.451, -14.402], [-2.293, 4.792, -14.262], [-2.252, -1.663, -14.456], [-1.421, 0.65, -14.389], [-5.503, -4.572, -14.385], [-1.5, 7.113, -14.386], [-5.558, 1.965, -14.322], [-4.915, -0.967, -12.657], [-6.708, 0.755, -12.545], [-2.792, 3.568, -12.733], [-4.597, 3.101, -12.484], [-1.411, 2.357, -12.401], [-2.661, 0.007, -12.437], [-0.131, 0.139, -12.395], [-4.335, 5.996, -12.362], [-4.92, -3.331, -12.282], [-6.614, 0.115, -10.865], [-4.742, 2.764, -10.741], [-1.495, 2.751, -10.64], [-3.417, 5.646, -10.823], [-3.268, 0.003, -10.625], [-6.408, -5.595, -10.512], [-4.885, -1.168, -10.232], [-6.162, -3.636, -10.113], [-1.752, 4.689, -10.221], [-5.167, 4.733, -10.126], [-1.588, -0.904, -10.064], [-3.152, 1.837, -9.991], [-6.39, 1.907, -9.985], [-4.886, -0.949, -8.26], [-1.641, 4.685, -8.248], [-4.873, 4.671, -8.197], [-6.444, -3.724, -8.146], [-3.227, 1.878, -8.068], [-1.626, -0.944, -8.112], [-6.446, 1.868, -8.071], [-3.244, 5.592, -7.521], [-6.485, -5.592, -7.503], [-3.276, -0.028, -7.52], [-1.578, 2.828, -7.522], [-6.494, -0.034, -7.535], [-4.848, -2.782, -7.483], [-4.837, 2.831, -7.455], [-4.852, -2.795, -5.537], [-6.483, -0.008, -5.569], [-3.251, -0.006, -5.552], [-4.855, 2.812, -5.507], [-0.003, 0.002, -5.535], [-1.61, 2.813, -5.553], [-3.239, 5.604, -5.558], [-6.477, -3.74, -4.899], [-1.622, 4.675, -4.897], [-4.867, -0.925, -4.892], [-6.484, 1.861, -4.905], [-1.626, -0.937, -4.907], [-3.224, 1.865, -4.905], [-4.854, 4.682, -4.888], [-6.478, -3.74, -2.929], [-1.619, 4.675, -2.929], [-4.858, -0.935, -2.929], [-6.478, 1.87, -2.929], [-1.619, -0.935, -2.929], [-3.239, 1.87, -2.929], [-4.858, 4.675, -2.929], [-4.858, -2.805, -2.296], [-6.478, 0.0, -2.296], [-3.239, 0.0, -2.296], [-4.858, 2.805, -2.296], [0.0, 0.0, -2.296], [-1.619, 2.805, -2.296], [-3.239, 5.61, -2.296], [-4.858, -2.805, -0.316], [-6.478, 0.0, -0.316], [-3.239, 0.0, -0.316], [-4.858, 2.805, -0.316], [0.0, 0.0, -0.316], [-1.619, 2.805, -0.316], [-3.239, 5.61, -0.316], [-6.478, -3.74, 0.316], [-1.619, 4.675, 0.316], [-4.858, -0.935, 0.316], [-6.478, 1.87, 0.316], [-1.619, -0.935, 0.316], [-3.239, 1.87, 0.316], [-4.858, 4.675, 0.316], [-6.478, -3.74, 2.296], [-1.619, 4.675, 2.296], [-4.858, -0.935, 2.296], [-6.478, 1.87, 2.296], [-1.619, -0.935, 2.296], [-3.239, 1.87, 2.296], [-4.858, 4.675, 2.296], [-4.858, -2.805, 2.929], [-6.478, 0.0, 2.929], [-3.239, 0.0, 2.929], [-4.858, 2.805, 2.929], [0.0, 0.0, 2.929], [-1.619, 2.805, 2.929], [-3.239, 5.61, 2.929], [-4.861, -2.805, 4.923], [-6.503, 0.0, 4.929], [-3.231, 0.005, 5.012], [-4.87, 2.808, 4.944], [0.009, 0.022, 4.907], [-1.604, 2.808, 4.925], [-3.236, 5.583, 4.909], [-6.474, -3.739, 5.549], [-1.634, 4.662, 5.55], [-4.905, -0.952, 5.473], [-6.5, 1.868, 5.52], [-1.553, -0.979, 5.452], [-3.229, 1.929, 5.49], [-4.863, 4.691, 5.524], [-3.159, -0.019, 7.561], [-6.57, -0.014, 8.104], [-1.565, 2.812, 8.216], [-1.556, -0.988, 7.475], [-6.569, 1.85, 7.509], [-6.457, -3.727, 7.534], [-4.85, 4.708, 7.518], [-4.924, 2.842, 8.004], [-3.214, 1.902, 7.578], [-1.666, 4.645, 7.544], [-4.86, -0.912, 7.532], [-0.044, 0.026, 8.203], [-4.843, -2.796, 8.166], [-3.249, 5.605, 8.242], [-4.442, 0.548, 9.723], [-2.476, 4.203, 11.26], [-5.197, 2.428, 9.91], [-3.152, 5.695, 10.179], [-0.335, 0.311, 10.171], [-4.806, -2.926, 10.158], [-6.604, 3.568, 10.775], [-6.11, -0.39, 10.068], [-1.211, 2.952, 10.225], [-3.029, 0.54, 10.958], [-1.447, 1.399, 11.179], [-6.082, -1.957, 11.002], [-4.781, 5.774, 11.37], [-2.442, 7.167, 11.396], [-4.253, 2.583, 11.591], [-6.421, 0.842, 11.616], [-3.492, 0.08, 12.926], [-4.368, -2.259, 13.372], [-6.762, -2.773, 13.234], [-1.86, 4.782, 13.613], [-1.095, 0.516, 13.422], [-6.758, 3.818, 13.49], [-5.925, -0.514, 13.435], [-4.319, 4.249, 13.301], [-3.582, 6.611, 13.443], [-7.636, 1.484, 13.463], [-2.678, 2.445, 13.347], [-5.197, 1.842, 13.527], [-4.575, -0.866, 15.417], [-2.192, -0.405, 15.429], [-7.027, -1.371, 15.503], [-5.428, -3.202, 15.452], [-2.208, 6.152, 15.521], [-4.63, 5.634, 15.432], [-7.842, 2.867, 15.493], [-3.77, 1.434, 15.408], [-3.003, 3.784, 15.479], [-5.41, 3.312, 15.467], [-1.367, 1.931, 15.435], [-6.255, 0.953, 15.507], [-7.318, 0.052, 17.535], [-2.443, 0.984, 17.487], [-5.687, 4.724, 17.494], [-6.492, 2.395, 17.52], [-1.639, 3.32, 17.524], [-3.252, -1.356, 17.474], [-4.871, 0.514, 17.49], [-6.493, -4.138, 17.514], [-3.264, 5.185, 17.508], [-2.453, 7.553, 17.513], [-4.063, 2.832, 17.496], [-5.675, -1.807, 17.511], [-3.52, 6.602, 19.512], [-5.14, 1.913, 19.545], [-6.769, -2.752, 19.584], [-1.098, 0.528, 19.555], [-4.339, 4.243, 19.518], [-5.966, -0.417, 19.562], [-7.571, 1.472, 19.554], [-2.716, 2.367, 19.555], [-4.343, -2.283, 19.534], [-3.536, 0.042, 19.542], [-6.766, 3.801, 19.564], [-1.907, 4.717, 19.564], [-4.628, -0.888, 21.6], [-7.849, 2.876, 21.62], [-3.002, 3.769, 21.556], [-3.802, 1.439, 21.622], [-5.387, -3.202, 21.631], [-2.168, 6.136, 21.553], [-2.187, -0.416, 21.57], [-5.408, 3.306, 21.582], [-7.026, -1.364, 21.654], [-6.224, 1.002, 21.583], [-1.375, 1.918, 21.653], [-4.587, 5.658, 21.5]]}, "structure_relaxed_in_r2scan": {"lattice_angstrom": [[-1.619, 8.415, 0.0], [-6.478, -5.61, 0.0], [3.066, -1.032, 38.082]], "species": ["Ni", "Al", "Ni", "Ni", "Ni", "Ni", "Al", "Ni", "Ni", "Al", "Ni", "Ni", "Ni", "Al", "O", "Al", "Al", "Ni", "Ni", "Al", "Ni", "O", "O", "O", "O", "O", "O", "Zn", "Zn", "Zn", "Zn", "Zn", "Zn", "Zn", "O", "O", "O", "O", "O", "O", "O", "Zn", "Zn", "Zn", "Zn", "Zn", "Zn", "Zn", "O", "O", "O", "O", "O", "O", "O", "Zn", "Zn", "Zn", "Zn", "Zn", "Zn", "Zn", "O", "O", "O", "O", "O", "O", "O", "Zn", "Zn", "Zn", "Zn", "Zn", "Zn", "Zn", "O", "O", "O", "O", "O", "O", "O", "Zn", "Zn", "Zn", "Zn", "Zn", "Zn", "Zn", "O", "O", "O", "O", "O", "O", "O", "Zn", "Zn", "Zn", "Zn", "Zn", "Zn", "Zn", "O", "O", "O", "O", "O", "O", "O", "Zn", "Zn", "Zn", "Zn", "Zn", "Zn", "Zn", "Zn", "Zn", "Zn", "O", "O", "O", "O", "Zn", "O", "O", "O", "Zn", "Zn", "Zn", "Zn", "Zn", "O", "O", "O", "O", "Zn", "O", "O", "O", "Al", "Al", "Zn", "Zn", "Zn", "Zn", "Al", "Ni", "Ni", "Al", "Ni", "Al", "Ni", "Ni", "Ni", "Ni", "Ni", "Ni", "Ni", "Ni", "Ni", "Ni", "Ni", "Al", "Ni", "Ni", "Ni", "Ni", "Al", "Al", "Ni", "Ni", "Ni", "Ni", "Ni", "Ni", "Ni", "Ni", "Ni", "Al", "Al", "Al", "Ni", "Ni", "Ni", "Ni", "Ni", "Ni", "Ni", "Ni", "Ni", "Al", "Al", "Al", "Ni", "Ni", "Ni", "Ni", "Ni", "Ni", "Ni", "Ni", "Ni", "Al", "Al", "Al"], "cartesian_positions_angstrom": [[-4.665, -2.198, -14.579], [-3.886, 0.176, -14.516], [-6.339, -0.385, -14.512], [-0.526, 2.93, -14.511], [-3.056, 2.454, -14.444], [-4.8, 4.446, -14.402], [-2.285, 4.764, -14.249], [-2.238, -1.676, -14.462], [-1.419, 0.652, -14.426], [-5.5, -4.579, -14.413], [-1.491, 7.091, -14.39], [-5.545, 1.962, -14.309], [-4.852, -0.99, -12.673], [-6.694, 0.736, -12.542], [-2.8, 3.554, -12.706], [-4.612, 3.102, -12.474], [-1.39, 2.361, -12.403], [-2.652, -0.005, -12.457], [-0.121, 0.166, -12.412], [-4.296, 5.976, -12.364], [-4.923, -3.33, -12.272], [-6.629, 0.137, -10.847], [-4.741, 2.774, -10.717], [-1.494, 2.748, -10.628], [-3.424, 5.651, -10.788], [-3.274, 0.007, -10.607], [-6.42, -5.611, -10.494], [-4.905, -1.145, -10.248], [-6.17, -3.655, -10.124], [-1.754, 4.688, -10.222], [-5.187, 4.741, -10.13], [-1.601, -0.895, -10.057], [-3.151, 1.839, -9.991], [-6.392, 1.92, -9.978], [-4.896, -0.953, -8.26], [-1.649, 4.686, -8.239], [-4.882, 4.673, -8.189], [-6.448, -3.724, -8.14], [-3.228, 1.878, -8.058], [-1.632, -0.941, -8.096], [-6.445, 1.868, -8.055], [-3.252, 5.593, -7.527], [-6.485, -5.591, -7.509], [-3.287, -0.028, -7.527], [-1.579, 2.828, -7.526], [-6.499, -0.035, -7.539], [-4.854, -2.781, -7.482], [-4.837, 2.835, -7.455], [-4.853, -2.796, -5.529], [-6.485, -0.011, -5.564], [-3.254, -0.007, -5.549], [-4.855, 2.811, -5.5], [-0.004, 0.002, -5.531], [-1.61, 2.813, -5.548], [-3.24, 5.603, -5.554], [-6.477, -3.74, -4.902], [-1.624, 4.675, -4.9], [-4.869, -0.925, -4.894], [-6.484, 1.861, -4.909], [-1.627, -0.937, -4.913], [-3.224, 1.864, -4.909], [-4.855, 4.683, -4.89], [-6.478, -3.74, -2.929], [-1.619, 4.675, -2.929], [-4.858, -0.935, -2.929], [-6.478, 1.87, -2.929], [-1.619, -0.935, -2.929], [-3.239, 1.87, -2.929], [-4.858, 4.675, -2.929], [-4.858, -2.805, -2.296], [-6.478, 0.0, -2.296], [-3.239, 0.0, -2.296], [-4.858, 2.805, -2.296], [0.0, 0.0, -2.296], [-1.619, 2.805, -2.296], [-3.239, 5.61, -2.296], [-4.858, -2.805, -0.316], [-6.478, 0.0, -0.316], [-3.239, 0.0, -0.316], [-4.858, 2.805, -0.316], [0.0, 0.0, -0.316], [-1.619, 2.805, -0.316], [-3.239, 5.61, -0.316], [-6.478, -3.74, 0.316], [-1.619, 4.675, 0.316], [-4.858, -0.935, 0.316], [-6.478, 1.87, 0.316], [-1.619, -0.935, 0.316], [-3.239, 1.87, 0.316], [-4.858, 4.675, 0.316], [-6.478, -3.74, 2.296], [-1.619, 4.675, 2.296], [-4.858, -0.935, 2.296], [-6.478, 1.87, 2.296], [-1.619, -0.935, 2.296], [-3.239, 1.87, 2.296], [-4.858, 4.675, 2.296], [-4.858, -2.805, 2.929], [-6.478, 0.0, 2.929], [-3.239, 0.0, 2.929], [-4.858, 2.805, 2.929], [0.0, 0.0, 2.929], [-1.619, 2.805, 2.929], [-3.239, 5.61, 2.929], [-4.86, -2.804, 4.913], [-6.504, 0.001, 4.918], [-3.229, 0.006, 4.989], [-4.871, 2.81, 4.936], [0.011, 0.022, 4.897], [-1.603, 2.807, 4.915], [-3.236, 5.585, 4.9], [-6.471, -3.738, 5.556], [-1.634, 4.662, 5.556], [-4.902, -0.948, 5.48], [-6.5, 1.868, 5.528], [-1.554, -0.975, 5.461], [-3.228, 1.927, 5.497], [-4.862, 4.696, 5.532], [-3.162, -0.024, 7.598], [-6.568, -0.018, 8.114], [-1.558, 2.807, 8.226], [-1.558, -0.994, 7.476], [-6.572, 1.846, 7.514], [-6.449, -3.732, 7.535], [-4.847, 4.71, 7.521], [-4.923, 2.841, 8.001], [-3.208, 1.898, 7.572], [-1.663, 4.638, 7.543], [-4.864, -0.916, 7.524], [-0.048, 0.024, 8.218], [-4.837, -2.795, 8.182], [-3.242, 5.597, 8.26], [-4.461, 0.579, 9.78], [-2.468, 4.175, 11.293], [-5.211, 2.444, 9.902], [-3.138, 5.68, 10.198], [-0.357, 0.306, 10.179], [-4.8, -2.912, 10.169], [-6.643, 3.583, 10.802], [-6.112, -0.388, 10.077], [-1.21, 2.943, 10.22], [-3.018, 0.486, 10.968], [-1.457, 1.401, 11.197], [-6.091, -1.962, 11.017], [-4.773, 5.74, 11.39], [-2.444, 7.161, 11.412], [-4.321, 2.66, 11.599], [-6.456, 0.822, 11.637], [-3.484, 0.085, 12.884], [-4.36, -2.26, 13.384], [-6.772, -2.78, 13.216], [-1.857, 4.788, 13.628], [-1.1, 0.527, 13.431], [-6.76, 3.817, 13.499], [-5.919, -0.529, 13.44], [-4.318, 4.255, 13.344], [-3.597, 6.615, 13.451], [-7.643, 1.491, 13.482], [-2.693, 2.439, 13.331], [-5.191, 1.833, 13.529], [-4.58, -0.866, 15.43], [-2.196, -0.4, 15.428], [-7.026, -1.371, 15.517], [-5.435, -3.196, 15.466], [-2.214, 6.157, 15.538], [-4.634, 5.634, 15.436], [-7.848, 2.866, 15.506], [-3.774, 1.441, 15.413], [-3.006, 3.783, 15.493], [-5.412, 3.311, 15.474], [-1.367, 1.94, 15.42], [-6.26, 0.951, 15.494], [-7.314, 0.054, 17.541], [-2.436, 0.991, 17.487], [-5.682, 4.722, 17.501], [-6.491, 2.394, 17.52], [-1.632, 3.321, 17.532], [-3.246, -1.353, 17.479], [-4.869, 0.516, 17.493], [-6.491, -4.136, 17.519], [-3.256, 5.187, 17.519], [-2.452, 7.558, 17.516], [-4.06, 2.832, 17.498], [-5.669, -1.804, 17.518], [-3.513, 6.602, 19.517], [-5.134, 1.916, 19.541], [-6.76, -2.754, 19.589], [-1.096, 0.529, 19.556], [-4.331, 4.246, 19.519], [-5.955, -0.415, 19.568], [-7.565, 1.472, 19.547], [-2.713, 2.368, 19.554], [-4.335, -2.285, 19.539], [-3.529, 0.043, 19.544], [-6.761, 3.803, 19.564], [-1.892, 4.713, 19.575], [-4.61, -0.889, 21.605], [-7.835, 2.882, 21.601], [-2.998, 3.777, 21.556], [-3.791, 1.432, 21.62], [-5.376, -3.206, 21.639], [-2.155, 6.14, 21.545], [-2.177, -0.405, 21.574], [-5.396, 3.309, 21.571], [-7.01, -1.358, 21.659], [-6.213, 1.004, 21.593], [-1.373, 1.93, 21.665], [-4.577, 5.665, 21.508]]}}], "notes_on_the_results": {"why_null": "Values of rough_electron_barrier_at_the_opposite_face_eV that aren't known to be sound are left out.", "notes": ["at electron barriers under 0.37 eV the Fermi level is inside r²SCAN's own conduction band, whose electrons may hold the barrier up", "the search could add or remove atoms at the chemical potentials given, as if from a reservoir, and the interface energy includes what that gained; had the two crystals been their only source, with pure elements left over, the same cells would give 1.75 J/m², or less if those elements reacted in turn", "the learned potential has no spin; in r²SCAN the moments were started parallel, and some may have turned over; no other start was tried, though another order may lie lower, and the real crystal may be antiferromagnetic or nonmagnetic"]}, "run_times": ["structure search with the learned potential PET-MAD (208 atoms): 894 s on 16 vCPUs (AMD EPYC).", "r²SCAN relaxation in our DFT code (208 atoms): 553 s on 16 vCPUs (Intel Xeon).", "r²SCAN single point in our DFT code (208 atoms): 3,231 s on 60 vCPUs (Intel Xeon).", "r²SCAN relaxation of the bulk contact, strained and unstrained, in our DFT code (4 atoms): 93 s on 4 vCPUs (Intel Xeon)."]}